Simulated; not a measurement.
{"formula": "Se", "space_group": "C222_1", "property": "Pockels effect", "method": {"name": "r²SCAN perturbation theory for χ⁽²⁾, the Raman tensors and the Born charges, and r²SCAN+rVV10 finite displacements for the vibrations at Γ, in a clamped cell at 0 K and at low optical frequency", "program": "The DFT code, with our own scripts for combining those by Veithen, Gonze and Ghosez's formula", "known_error": "In our tests on three crystals whose gaps in r²SCAN are under 1.5 eV, CdSe's r was 0.9 times the measured one, GaAs's 1.4 times, and CuCl's had the wrong sign."}, "notes": ["r is in Voigt's notation, with x, y and z along a, b and c. Symmetry gives the entries that aren't listed, and all change sign in the inverted crystal.", "Each largest value is over all polarisations of the light and directions of the field. The field's sense, which isn't given, is the one that makes r positive, and its parts' signs follow that.", "A field E changes the refractive index n by −n³rE/2.", "The remaining notes are on the crystal's structure and ground state.", "The gap in r²SCAN+rVV10 is typically 20 to 30% too narrow, by our tests."], "caution": "The crystal's structure or ground state is in some doubt; see the notes after the results.", "structure": {"cell": {"a": 5.477, "b": 8.502, "c": 5.02}, "sites": [["Se", "8c", 0.1933, 0.1049, 0.1689]], "relaxed_in": "r²SCAN+rVV10", "starting_structure": "a calculated one from the Alexandria database"}, "values": {"largest_r_pm_per_V": 3.9, "largest_n3r_pm_per_V": 81.9, "largest_n3r_over_the_permittivity_along_the_field_pm_per_V": 10.8, "of_the_largest_r": {"light_polarised": "at θ = 69° from z and φ = 45° from x", "field": "at θ = 30° from z and φ = 42° from x", "electrons_part_pm_per_V": 3.26, "ions_part_pm_per_V": 0.65, "clamped_permittivity_along_the_field": 9.35, "vibrations_that_give_most": [{"frequency_cm-1": 56, "part_pm_per_V": 0.48, "kinetic_energy": "100% on Se"}, {"frequency_cm-1": 127, "part_pm_per_V": 0.16, "kinetic_energy": "100% on Se"}, {"frequency_cm-1": 105, "part_pm_per_V": 0.12, "kinetic_energy": "100% on Se"}]}, "of_the_largest_n3r": {"light_polarised": "at θ = 49° from z and φ = 41° from x", "field": "at θ = 53° from z and φ = 47° from x", "refractive_index": 2.828, "r_pm_per_V": 3.62, "electrons_part_pm_per_V": 2.95, "ions_part_pm_per_V": 0.67, "vibrations_that_give_most": [{"frequency_cm-1": 127, "part_pm_per_V": 0.45, "kinetic_energy": "100% on Se"}, {"frequency_cm-1": 105, "part_pm_per_V": 0.25, "kinetic_energy": "100% on Se"}]}, "of_the_largest_n3r_over_the_permittivity": {"light_polarised": "at θ = 42° from z and φ = 29° from x", "field": "at θ = 75° from z and φ = 65° from x", "refractive_index": 2.902, "r_pm_per_V": 3.15, "electrons_part_pm_per_V": 2.48, "ions_part_pm_per_V": 0.67, "clamped_permittivity_along_the_field": 7.13, "vibrations_that_give_most": [{"frequency_cm-1": 127, "part_pm_per_V": 0.77, "kinetic_energy": "100% on Se"}, {"frequency_cm-1": 296, "part_pm_per_V": -0.26, "kinetic_energy": "100% on Se"}]}, "r_pm_per_V": {"r63": -3.86, "r41": -3.06, "r52": -2.83}, "electrons_parts_pm_per_V": {"r63": -3.26, "r41": -2.57, "r52": -2.17}, "ions_parts_pm_per_V": {"r63": -0.6, "r41": -0.49, "r52": -0.67}, "refractive_indices_for_light_polarised": {"along a": 2.758, "along b": 2.535, "along c": 3.108}}, "measured": ["Measured on Se (P3121): refractive index 3 (at 589 nm, in the basal plane, uniaxial form).", "Measured on Se (P3121): refractive index 3.608 (single crystal, at 1060 nm, along c, 298 K).", "Measured on Se (trigonal, P3121): refractive index 3 (single crystal, at 589 nm, in the basal plane).", "Measured on Se (trigonal, P3121): refractive index 3.46 (single crystal, at 3390 nm, along c, 296 K).", "Measured on Se (P3121): refractive index 2.79 (single crystal, at 1060 nm, in the basal plane, 293 K).", "Measured on Se (trigonal, P3121): refractive index 3.608 (single crystal, at 1060 nm, along c, 296 K)."], "ground_state": {"method": "r²SCAN+rVV10", "program": "dft", "energy_above_hull_meV_per_atom": 39, "magnetic_order": "none"}, "notes_on_the_results": {"notes": ["The electrons' response keeps r²SCAN's own gap, which is about 1.5 eV on its k-mesh, though a mesh can miss the band edges. The cell is clamped, as above its acoustic resonances, so the part that a piezoelectric strain adds is left out.", "The remaining notes are on the crystal's structure and ground state.", "The crystal's relaxation began in space group P2_1 with 4 atoms in the primitive cell, and ended within 0.03 Å of the higher symmetry of space group C222_1.", "Another structure of this formula, a measured one (COD 9008579) in space group P3_221, lies 39 meV per atom below the crystal."]}, "run_times": {"this_property": ["r²SCAN DFPT Raman tensors and χ⁽²⁾ with their ground state (4 atoms, 5×5×5 k-mesh, 10×10×10 k-mesh for the density and further k-points of its own for the field's response): 70 s on 16 vCPUs (AMD EPYC).", "r²SCAN+rVV10 finite-difference Γ-point phonons with their ground state (4 atoms, 128 k-points): 20 s on 16 vCPUs (AMD EPYC).", "r²SCAN DFPT permittivity and Born charges with their ground state (4 atoms, 128 k-points, 336-point k-mesh for the density and further k-points of its own for the field's response): 75 s on 4 vCPUs (Intel Xeon).", "Together these used 29 vCPU-minutes."]}}